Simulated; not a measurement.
{"formula": "FeGa3", "space_group": "P4_2/mnm", "property": "relaxed structure and ground state", "method": {"name": "optB88-vdW", "program": "VASP 6.6.1", "in_general": "The crystal is relaxed with density functional theory in VASP, a plane-wave PAW code, using optB88-vdW, a nonlocal van der Waals functional, with spin. DFT starts from a learned potential's guess (PET-MAD or PET-OMat) where that lies near the starting structure, and from the starting structure too where the guess goes far. A few collinear magnetic orders are tried wherever a moment survives, and the relaxation keeps the starting symmetry unless such an order lowers it. All this is at 0 K, for perfectly ordered crystals, without zero-point energy, spin–orbit coupling or a Hubbard U. VASP gives the energies, forces and stresses, and our own optimiser moves the atoms and the cell, with the stress corrected for the finite cutoff."}, "values": {"volume_Å3_per_atom": 16.14, "density_g_per_cm3": 6.82, "formation_energy_eV_per_atom": -0.21, "band_gap_eV": 0.49, "least_direct_gap_eV": 0.73, "magnetic_order": "none"}, "structure": {"cell": {"a": 6.262, "c": 6.587}, "sites": [["Fe", "4f", 0.1575, 0.1575, 0], ["Ga", "4c", 0, 0.5, 0], ["Ga", "8j", 0.345, 0.345, 0.2628]], "relaxed_in": "optB88-vdW", "starting_structure": "a measured one from the Crystallography Open Database", "before_relaxation": {"space_group": "P4_2/mnm", "cell": {"a": 6.263, "c": 6.555}, "sites": [["Fe", "4f", 0.1563, 0.1563, 0], ["Ga", "4c", 0, 0.5, 0], ["Ga", "8j", 0.3444, 0.3444, 0.262]]}}, "measured": ["Measured at an unlisted temperature: a = 6.263 Å and c = 6.555 Å (Häussermann et al., Journal of Solid State Chemistry 165, 94, 2002; COD 1534868). The relaxed volume is 0.5% larger. In the measured cell, the relaxed fractional coordinates put every atom within 0.02 Å of its measured place."], "notes_on_the_results": {"notes": ["Relaxed FeGa₃: space group P4_2/mnm, 16 atoms in the primitive cell, 16.14 Å³ per atom, 6.82 g/cm³", "Neighbours: Fe has 8 Ga (2 at 2.36, 2 at 2.40 and 4 at 2.50 Å) and 1 Fe at 2.79 Å. Ga1 has 2 Fe at 2.36 Å (180° apart) and 8 Ga (4 at 2.84 and 4 at 2.93 Å). Ga2 has 3 Fe (1 at 2.40 and 2 at 2.50 Å) and 5 Ga (1 at 2.74, 2 at 2.84 and 2 at 2.93 Å).", "Formation energy: −0.210 eV per atom, from ferromagnetic bcc Fe (space group Im-3m) and α-Ga (space group Cmce).", "Magnetism: no moments survive from a start with parallel spins.", "Band gap (optB88-vdW): 0.49 eV, indirect, from a point near k = (0.5, 0.38, 0.5) to a point near k = (0, 0, 0.39). The least direct gap is 0.73 eV, at a point near k = (0, 0, 0.37). Here k is in the reciprocal axes of the conventional cell."]}, "run_times": {"this_calculation": ["VASP, optB88-vdW single point, 3 runs (16 atoms): from 68 s (3×3×3 k-mesh, spin-polarised, light settings) to 86 s (128 k-points) on 32 vCPUs (AMD EPYC), summing to 3.7 min.", "The learned potential PET-OMat, finite-difference Hessian to precondition DFT's relaxation (16 atoms): 11 s on 4 vCPUs (AMD EPYC).", "VASP, optB88-vdW relaxation (16 atoms, 36 k-points, 4 steps): 2.7 min on 32 vCPUs (AMD EPYC).", "VASP, optB88-vdW single point with band energies (16 atoms, 5×5×5 k-mesh, bands at 113 k-points): 6.4 min on 32 vCPUs (AMD EPYC).", "Together these used 6.8 vCPU-hours."]}}